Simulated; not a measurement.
{"formula": "Ni2B", "space_group": "I4/mcm", "property": "relaxed structure and ground state", "method": {"name": "HSEsol", "program": "dft", "in_general": "The crystal is relaxed with density functional theory in a plane-wave PAW code, using HSEsol, a hybrid of PBEsol with a quarter of exact exchange at short range, with spin. DFT starts from a learned potential's guess (PET-MAD or PET-OMat) where that lies near the starting structure, and from the starting structure too where the guess goes far. A few collinear magnetic orders are tried wherever a moment survives, and the relaxation keeps the starting symmetry unless such an order lowers it. All this is at 0 K, for perfectly ordered crystals, without zero-point energy, spin–orbit coupling, a Hubbard U or long-range dispersion forces. Here r²SCAN relaxes each crystal first and searches its magnetic orders. HSEsol then relaxes it again on a coarser k-mesh, and its energy is corrected to the usual mesh by the change that r²SCAN shows between the two. In HSE06, where we tested it, that leaves an error of about 2 meV per atom in an insulator, and up to 20 in a metal. Where both functionals give a crystal no moments and a gap of over 0.15 eV, and r²SCAN shows that the coarser mesh displaces its structure, that is corrected in the same way.", "caveats": ["Elemental Ni's magnetic order and energy are in doubt, since its d orbitals have several states. In our tests in HSE06, a ferromagnet of lower symmetry lay 0.05 eV per atom below the cubic one that was compared.", "HSEsol keeps HSE06's screening length, which HSE06's authors chose partly by its agreement with 13 solids' measured band gaps."]}, "notes": ["HSEsol began from r²SCAN's result, and ran on a coarser k-mesh. Its energy is corrected to the usual mesh by the change that r²SCAN shows between the two, which in a metal leaves it uncertain by 5 to 20 meV per atom.", "Elemental Ni's magnetic order and energy are in doubt, since its d orbitals have several states. In our tests in HSE06, a ferromagnet of lower symmetry lay 0.05 eV per atom below the cubic one that was compared."], "values": {"volume_Å3_per_atom": 8.3, "density_g_per_cm3": 8.55, "formation_energy_eV_per_atom": -0.276, "band_gap_eV": 0.0, "magnetic_order": "none"}, "structure": {"cell": {"a": 4.86, "c": 4.214}, "sites": [["Ni", "8h", 0.1701, 0.6701, 0], ["B", "4a", 0, 0, 0.25]], "relaxed_in": "HSEsol", "starting_structure": "a measured one from the Crystallography Open Database", "before_relaxation": {"space_group": "I4/mcm", "cell": {"a": 4.991, "c": 4.247}, "sites": [["Ni", "8h", 0.1677, 0.6677, 0], ["B", "4a", 0, 0, 0.25]]}}, "measured": ["Measured at an unlisted temperature: a = 4.991 Å and c = 4.247 Å (Havinga et al., Journal of the Less Common Metals, 1972; COD 1511265). The relaxed volume is 5.9% smaller. In the measured cell, the relaxed fractional coordinates put every atom within 0.02 Å of its measured place."], "notes_on_the_results": {"notes": ["Relaxed Ni₂B: space group I4/mcm, 6 atoms in the primitive cell, 8.30 Å³ per atom, 8.55 g/cm³", "Neighbours: Ni has 4 B at 2.09 Å and 11 Ni at 2.34 to 2.68 Å. B has 8 Ni at 2.09 Å and 2 B at 2.11 Å.", "Formation energy: −0.276 eV per atom, from ferromagnetic fcc Ni (space group Fm-3m) and α-rhombohedral B (space group R-3m).", "Magnetism: no moments. No lower state with moments came from a search in r²SCAN, or from a start with high spins in HSEsol.", "r²SCAN had relaxed the crystal to 8.53 Å³ per atom.", "Band gap (HSEsol): none, so it is a metal."]}, "run_times": {"this_calculation": ["r²SCAN single point, 14 runs: from 5 s (6 atoms, 9×9×9 k-mesh, light settings) to 15 s (12 atoms, 360 k-points, spin-polarised, light settings) on 4 vCPUs (AMD EPYC), summing to 2.1 min.", "r²SCAN relaxation (6 atoms, 9×9×9 k-mesh, 9 steps): 11 s on 4 vCPUs (AMD EPYC).", "HSEsol single point, 3 runs (6 atoms, 6×6×6 k-mesh): from 15 s to 42 s (spin-polarised) on 16 vCPUs, summing to 93 s.", "HSEsol relaxation (6 atoms, 6×6×6 k-mesh, 6 steps): 77 s on 16 vCPUs (AMD EPYC).", "Together these used 54 vCPU-minutes."]}}